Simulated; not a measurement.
{"formula": "Sc4Zr", "space_group": "Cmmm", "property": "orbital make-up of the electronic states", "method": {"name": "r²SCAN, with Löwdin's projections of the states", "program": "our DFT code", "known_error": "In our tests on 61 crystals, our DFT code and VASP agreed within 0.05 eV on a centre and 1 point on a share nine times in ten, but another choice of orbitals often changes a share by 10 to 60% of itself, and typically moves a centre by 0.1 eV, or by 0.3 for an early metal's d and 0.7 for a metal's p."}, "notes": ["Our DFT code projects the states on free atoms' orbitals, made orthogonal by Löwdin's method, and our own script averages over energy, so counts and shares are approximate.", "The remaining notes are on the crystal's structure and ground state.", "r²SCAN can give a metal moments that are too large, or that the real one lacks, and can choose the wrong order."], "caution": "The crystal's structure or ground state is in some doubt; see the notes after the results.", "structure": {"cell": {"a": 4.99, "b": 15.282, "c": 3.203}, "sites": [["Sc", "4i", 0, 0.1993, 0], ["Sc", "4j", 0, 0.395, 0.5], ["Zr", "2a", 0, 0, 0]], "relaxed_in": "r²SCAN", "starting_structure": "a calculated one from the Alexandria database"}, "values": {"filled_shells": null, "shares_at_the_fermi_level_percent": null}, "ground_state": {"method": "r²SCAN", "program": "our DFT code", "energy_above_hull_meV_per_atom": 77, "magnetic_order": "antiferromagnetic"}, "notes_on_the_results": {"notes": ["A run for this analysis departs from the ground state's: a moment differs by 0.69 μB. So one of the two isn't converged, or they are in different states. For that reason its figures, which follow, don't count as the crystal's values. Filled states per atom, of the shells that this analysis covers, with their centre, and in brackets their mean energies around the 10% and the 90% mark: Sc 3d, 1.8 electrons at −0.80 eV (−1.93 to −0.12); Zr 4d, 3.3 electrons at −0.92 eV (−2.05 to −0.16). Energies are from the Fermi level, and states are counted down to −17 eV. A shell may have gaps between its marks, and a little weight in a distant band can pull either one far out. The d shell of Sc is wide enough to take in part of its neighbours' states, so its count can be too high.", "A run for this analysis departs from the ground state's: a moment differs by 0.69 μB. So one of the two isn't converged, or they are in different states. For that reason its figures, which follow, don't count as the crystal's values. States at the Fermi level, per eV and per atom of each element: Sc 3d 0.771 and Zr 4d 0.935. So the states there are 64% Sc 3d, 19% Zr 4d and 17% in other orbitals. The d shell of Sc is wide enough to take in part of its neighbours' states, so its share can be too high. All the states, of both spins, per eV and atom: 0.968 at the Fermi level. Below it they average 1.777 over 0.3 eV and 1.321 over 1.5 eV, and above it 1.483 and 1.268. Averaged over about 0.1 eV, the curve that gives those means has 1.945 at its own Fermi level, so the figures at the Fermi level depend much on how the states are smeared and sampled. Within 1.5 eV of the Fermi level, and averaged over about 0.1 eV, that density is highest (1.97) at −0.05 eV, and stays above half of that from −0.97 to +0.97 eV. It is lowest (0.86) at −1.05 eV.", "The remaining notes are on the crystal's structure and ground state.", "In its magnetic order, a distortion shifts atoms by up to 0.01 Å, which is averaged out in the structure that is given."]}, "run_times": {"this_property": ["Our DFT code, r²SCAN single point with density of states, 4 runs (10 atoms, 1,521-point k-mesh for the density of states, spin-polarised): from 2.5 min (245 k-points) to 9.7 min (700 k-points) on 16 vCPUs (Intel Xeon), summing to 25 min."]}}